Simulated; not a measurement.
{"material": "amorphous SiO₂/largely crystalline HfO₂ with an oxide layer of 75% Sr and 25% B", "family": "dipole layers between amorphous silica and largely crystalline hafnia", "design": {"dopant": "B", "codopant": "Sr", "share": 75}, "added_cations_1e14_per_cm2": {"B": 1.81, "Sr": 5.44}, "method": "Learned potentials made this structure. NEP89 quenched the two films, and PET-MAD relaxed them, and then, with every mass set to 25 u, melted the middle of the stack at 5000 K, held it at 3200 K for 4.5 ps, cooled it to 1400 K in 9 ps and then to 100 K, and relaxed it. r²SCAN at 500 eV (PAW, Γ point, dipole correction) then relaxed it for up to 12 steps, towards 0.12 eV/Å. Atoms tagged 0 stayed where the potentials put them, and those tagged 2 moved as one body. The undoped stacks' and crystalline oxides' values were calculated beforehand in the DFT code, with the same PAW files. A threshold shift is the vacuum step of a blank, which is the same stack with a layer of HfO₂, less this stack's.", "check_against_measurements": "This method missed its check: for six elements, differences between mean shifts were 0.32 V off, where 0.25 was allowed and predicting no change gives 0.44. That supports a large change's direction, and not its size. The other quantities are unchecked. No measured shift was compared for B. Measured with Sr alone, in other stacks: the most negative of five caps of unknown dose (Kirsch et al., Applied Physics Letters, 2008), whose shifts were 0.25 to 0.6 V in size (Sivasubramani et al., VLSI Symposium 2007).", "limits": "There is no silicon channel, gate metal or fixed charge, and the layer was put at the interface by hand. The potentials have no explicit long-range electrostatics. PET-MAD's energies favour large dipoles more than r²SCAN's do, so it probably exaggerates differences between layers. The slab's free faces can set its gap. The melt's height is fixed by an assumed volume for each oxide, which the added thickness mostly repeats.", "note": "This is one small glass. Its step scatters from glass to glass by 0.6 to 1.2 V, depending on the layer, so only the mean of many is a prediction. A state's shares are as the DFT code divides it among the atoms, and another division would give other shares.", "zero_of_the_shifts": "The blank only adds HfO₂ to HfO₂, which should shift nothing, yet its vacuum step lies 0.26 ± 0.05 V from that of the stack with no layer, for an unknown cause. So the zero of these shifts is unsure by about that much, and those from the blank were mostly more negative than the measured ones.", "threshold_shift_of_all_cells_V": {"mean": -0.932, "standard_error": 0.089, "cells": 127, "mean_from_the_stack_with_no_layer": -0.661}, "r2SCAN": {"vacuum_step_hafnia_less_silica_eV": -1.165, "slab_gap_eV": 3.912, "highest_filled_state_shares": {"O": 0.95, "Si": 0.05, "Hf": 0.0, "B": 0.0, "Sr": 0.01}, "lowest_empty_state_shares": {"O": 0.4, "Si": 0.0, "Hf": 0.6, "B": 0.0, "Sr": 0.0}, "threshold_shift_V": 0.189, "largest_force_left_eV_per_angstrom": 0.778, "dopants": {"B": {"effective_coordination_number": 2.93, "oxygen_bond_angstrom": 1.383, "share_of_its_oxygens_on_Si": 0.17, "share_of_its_oxygens_on_Hf": 0.5}, "Sr": {"effective_coordination_number": 4.57, "oxygen_bond_angstrom": 2.49, "share_of_its_oxygens_on_Si": 0.45, "share_of_its_oxygens_on_Hf": 0.5}}, "Si_O_Si_bridges": 42, "oxygens_on_one_Si": 11, "O_O_bonds": 0}, "structure_from_the_learned_potentials": {"cell_angstrom": [10.5, 10.5, 29.0], "elements": "O O O O O O Si O Si Si Si O O O O O Si Si Si O O O O O O Si Si Si O O O Si O O O O Si O O O O Si O O O O Si Si O O Si Si O O Si O O O O O Si Si Si Si O O O Si O O O Si O O Hf O O Hf O Hf O O O Hf O Hf O O O O Hf O Hf Hf Hf Hf O O O O O O Hf O O O Hf O Hf O O O O Hf O O Hf Hf O O O Hf O O Hf O Hf O O O Hf Hf O O O Hf Hf O O O O Hf O O O O B O Sr O Sr Sr O Sr O Sr B O O O Sr", "tags": "10111001101101000101001001100010000101111001000010001111001111100101010121112212222122111221211121121122211112112222121221122112211122122111222111111111111111111", "positions_angstrom": [[7.817, 2.402, 9.966], [5.072, 6.774, 6.422], [4.792, 7.15, 9.848], [7.124, 6.014, 10.244], [1.508, 8.051, 11.771], [7.881, 7.636, 6.085], [1.552, 8.604, 6.427], [6.925, 8.527, 10.951], [4.078, 5.66, 9.753], [4.148, 9.952, 6.26], [8.477, 9.116, 10.617], [3.0, 5.75, 10.937], [2.979, 3.093, 6.329], [2.502, 2.579, 11.567], [3.766, 5.393, 8.152], [9.77, 1.144, 8.516], [4.413, 2.364, 6.561], [5.773, 0.896, 13.38], [8.202, 1.289, 8.92], [5.117, 4.504, 10.221], [1.189, 4.68, 7.911], [5.832, 3.13, 6.253], [1.693, 0.111, 12.14], [2.469, 7.542, 7.292], [9.342, 5.638, 5.364], [1.584, 6.474, 11.293], [3.05, 1.132, 11.718], [9.357, 4.074, 5.81], [6.7, 7.83, 8.276], [0.802, 9.751, 7.291], [1.116, 6.624, 9.72], [0.252, 5.694, 8.772], [4.373, 0.968, 5.712], [9.897, 6.681, 7.771], [2.63, 5.498, 5.829], [9.088, 7.711, 10.052], [3.447, 0.871, 8.714], [9.229, 2.18, 12.198], [0.735, 9.785, 9.808], [7.068, 3.766, 11.909], [8.614, 6.249, 12.282], [7.42, 2.819, 6.532], [1.883, 1.278, 8.53], [2.994, 6.852, 17.991], [0.444, 3.66, 5.722], [4.423, 2.023, 8.149], [1.805, 4.212, 6.454], [0.62, 0.262, 8.53], [5.752, 9.969, 14.058], [3.784, 10.035, 7.852], [9.432, 7.019, 6.231], [6.34, 7.835, 6.699], [4.184, 1.057, 12.902], [9.609, 5.106, 9.838], [6.348, 7.472, 9.801], [0.763, 5.516, 12.237], [8.34, 2.939, 5.124], [7.462, 1.465, 7.466], [5.536, 5.906, 12.5], [3.666, 0.538, 10.298], [6.122, 4.961, 11.423], [8.764, 6.241, 10.735], [4.922, 4.588, 19.213], [3.541, 6.37, 6.877], [8.438, 3.956, 7.208], [8.052, 10.301, 9.614], [2.795, 9.296, 5.554], [7.76, 2.33, 11.612], [5.598, 9.187, 6.134], [9.642, 9.55, 11.754], [0.24, 7.899, 5.688], [0.828, 9.453, 11.373], [7.79, 3.053, 21.857], [4.171, 3.486, 18.343], [4.808, 7.954, 18.18], [2.002, 8.342, 15.641], [7.79, 10.054, 21.858], [3.952, 1.299, 22.355], [0.257, 5.774, 16.635], [1.286, 6.548, 23.45], [7.834, 1.301, 23.815], [10.318, 6.55, 22.056], [10.318, 3.05, 22.058], [7.746, 2.748, 19.621], [2.581, 4.799, 23.826], [1.287, 3.048, 23.45], [8.338, 6.27, 18.086], [4.017, 9.776, 18.037], [9.03, 1.144, 20.186], [7.834, 4.8, 23.813], [6.541, 3.048, 23.444], [6.375, 8.185, 19.544], [9.204, 4.799, 22.342], [2.366, 2.622, 19.319], [1.088, 7.601, 17.127], [7.277, 10.035, 19.908], [0.14, 1.298, 23.87], [6.91, 2.472, 17.602], [0.447, 6.734, 19.158], [5.394, 1.298, 23.876], [6.361, 4.331, 19.94], [6.024, 8.206, 16.648], [1.287, 10.048, 23.451], [0.14, 4.8, 23.872], [2.54, 6.552, 21.869], [8.12, 10.359, 18.111], [10.036, 5.037, 18.386], [8.868, 4.826, 20.203], [8.471, 1.538, 16.82], [10.316, 10.048, 22.059], [2.073, 2.069, 17.414], [3.71, 1.353, 20.218], [5.065, 10.048, 22.063], [6.541, 6.547, 23.444], [2.581, 1.302, 23.827], [5.394, 8.297, 23.875], [8.058, 8.664, 16.495], [9.204, 1.299, 22.343], [1.241, 0.921, 19.664], [2.539, 3.053, 21.867], [7.791, 6.552, 21.857], [7.329, 6.245, 19.695], [5.494, 5.897, 18.396], [2.582, 8.301, 23.824], [3.953, 8.298, 22.353], [9.067, 8.798, 20.148], [2.23, 6.362, 19.783], [5.394, 4.798, 23.875], [7.833, 8.3, 23.812], [6.444, 1.283, 19.985], [2.869, 10.066, 19.694], [10.188, 10.117, 18.95], [0.14, 8.297, 23.872], [5.065, 3.048, 22.063], [9.248, 3.161, 18.126], [6.541, 10.047, 23.445], [9.204, 8.298, 22.342], [1.439, 1.02, 15.373], [9.895, 8.687, 17.33], [3.618, 8.166, 20.216], [5.065, 6.548, 22.061], [3.952, 4.798, 22.354], [2.539, 10.054, 21.868], [3.799, 5.005, 20.286], [8.456, 7.548, 14.993], [8.606, 2.449, 14.97], [7.391, 3.034, 14.65], [1.382, 4.411, 19.341], [9.99, 0.553, 13.978], [7.2, 4.335, 14.819], [9.521, 5.51, 14.421], [0.48, 3.384, 11.14], [6.794, 1.107, 12.104], [3.469, 10.08, 15.444], [10.444, 0.934, 17.225], [5.37, 3.825, 16.28], [1.178, 1.363, 16.647], [1.417, 9.079, 18.727], [8.267, 10.397, 15.561], [6.213, 2.177, 14.391], [6.583, 7.699, 13.57]]}, "structure_after_r2SCAN": {"cell_angstrom": [10.5, 10.5, 29.0], "elements": "O O O O O O Si O Si Si Si O O O O O Si Si Si O O O O O O Si Si Si O O O Si O O O O Si O O O O Si O O O O Si Si O O Si Si O O Si O O O O O Si Si Si Si O O O Si O O O Si O O Hf O O Hf O Hf O O O Hf O Hf O O O O Hf O Hf Hf Hf Hf O O O O O O Hf O O O Hf O Hf O O O O Hf O O Hf Hf O O O Hf O O Hf O Hf O O O Hf Hf O O O Hf Hf O O O O Hf O O O O B O Sr O Sr Sr O Sr O Sr B O O O Sr", "tags": "10111001101101000101001001100010000101111001000010001111001111100101010121112212222122111221211121121122211112112222121221122112211122122111222111111111111111111", "positions_angstrom": [[7.592, 2.314, 9.976], [5.072, 6.774, 6.422], [4.786, 7.191, 9.756], [7.136, 6.007, 10.164], [1.612, 8.19, 11.686], [7.881, 7.636, 6.085], [1.552, 8.604, 6.427], [6.872, 8.563, 10.93], [4.059, 5.714, 9.731], [4.148, 9.952, 6.26], [8.43, 9.095, 10.65], [3.041, 5.892, 10.936], [2.979, 3.093, 6.329], [1.596, 2.602, 11.098], [3.766, 5.393, 8.152], [9.77, 1.144, 8.516], [4.413, 2.364, 6.561], [4.985, 1.361, 13.221], [8.202, 1.289, 8.92], [5.07, 4.539, 10.203], [1.189, 4.68, 7.911], [5.832, 3.13, 6.253], [1.54, 0.197, 12.169], [2.469, 7.542, 7.292], [9.342, 5.638, 5.364], [1.616, 6.58, 11.29], [2.527, 1.414, 11.469], [9.357, 4.074, 5.81], [6.7, 7.83, 8.276], [0.802, 9.751, 7.291], [1.063, 6.65, 9.745], [0.252, 5.694, 8.772], [4.373, 0.968, 5.712], [9.897, 6.681, 7.771], [2.63, 5.498, 5.829], [9.056, 7.665, 10.178], [3.447, 0.871, 8.714], [8.743, 1.85, 12.327], [0.668, 9.808, 9.815], [6.892, 3.795, 11.933], [8.738, 5.671, 12.18], [7.42, 2.819, 6.532], [1.883, 1.278, 8.53], [1.775, 7.529, 17.534], [0.444, 3.66, 5.722], [4.423, 2.023, 8.149], [1.805, 4.212, 6.454], [0.62, 0.262, 8.53], [4.628, 10.46, 13.855], [3.784, 10.035, 7.852], [9.432, 7.019, 6.231], [6.34, 7.835, 6.699], [3.519, 1.858, 12.678], [9.624, 5.062, 9.79], [6.346, 7.49, 9.807], [1.002, 5.775, 12.466], [8.34, 2.939, 5.124], [7.462, 1.465, 7.466], [5.69, 6.174, 12.296], [3.508, 0.691, 10.326], [6.125, 5.051, 11.326], [8.768, 6.139, 10.691], [3.761, 5.264, 18.799], [3.541, 6.37, 6.877], [8.438, 3.956, 7.208], [8.072, 10.282, 9.62], [2.795, 9.296, 5.554], [7.382, 2.243, 11.634], [5.598, 9.187, 6.134], [9.591, 9.496, 11.784], [0.24, 7.899, 5.688], [0.746, 9.513, 11.388], [6.589, 3.683, 21.417], [3.0, 4.129, 17.988], [3.606, 8.604, 17.751], [0.666, 9.116, 15.182], [6.588, 10.684, 21.418], [2.75, 1.929, 21.914], [-0.961, 6.434, 16.232], [0.085, 7.178, 23.01], [6.632, 1.931, 23.374], [9.117, 7.18, 21.616], [9.116, 3.68, 21.618], [6.533, 3.387, 19.188], [1.379, 5.429, 23.386], [0.085, 3.678, 23.01], [7.148, 6.891, 17.638], [2.82, 10.45, 17.583], [7.825, 1.773, 19.729], [6.632, 5.431, 23.373], [5.339, 3.678, 23.004], [5.207, 8.877, 19.051], [8.002, 5.43, 21.902], [1.176, 3.289, 18.958], [-0.134, 8.23, 16.698], [6.113, 10.711, 19.462], [-1.061, 1.929, 23.43], [5.763, 3.071, 17.224], [-0.721, 7.425, 18.715], [4.193, 1.928, 23.435], [5.19, 4.985, 19.514], [4.76, 8.834, 16.149], [0.085, 10.678, 23.01], [-1.062, 5.43, 23.432], [1.339, 7.182, 21.428], [6.976, 11.058, 17.654], [8.859, 5.695, 18.024], [7.678, 5.484, 19.766], [7.394, 2.32, 16.37], [9.115, 10.678, 21.619], [1.008, 2.762, 16.997], [2.505, 1.978, 19.771], [3.863, 10.679, 21.622], [5.339, 7.178, 23.003], [1.38, 1.932, 23.387], [4.192, 8.928, 23.435], [6.786, 9.47, 16.048], [8.002, 1.929, 21.902], [0.038, 1.597, 19.194], [1.337, 3.683, 21.427], [6.59, 7.183, 21.417], [6.142, 6.914, 19.252], [4.294, 6.615, 18.058], [1.38, 8.931, 23.384], [2.752, 8.928, 21.913], [7.921, 9.475, 19.67], [1.052, 7.026, 19.36], [4.192, 5.429, 23.435], [6.631, 8.93, 23.372], [5.239, 1.925, 19.572], [1.652, 10.71, 19.238], [8.992, 10.801, 18.484], [-1.062, 8.928, 23.432], [3.863, 3.679, 21.622], [8.137, 3.796, 17.728], [5.339, 10.678, 23.004], [8.003, 8.929, 21.902], [0.504, 1.795, 14.874], [8.667, 9.35, 16.776], [2.422, 8.81, 19.746], [3.864, 7.178, 21.621], [2.75, 5.428, 21.914], [1.337, 10.685, 21.428], [2.61, 5.657, 19.852], [7.202, 8.453, 14.432], [7.458, 3.544, 14.734], [6.116, 3.783, 14.475], [0.211, 5.087, 18.927], [9.294, 0.141, 14.133], [5.544, 4.96, 14.736], [7.852, 6.071, 14.454], [-0.051, 3.676, 12.362], [6.104, 1.302, 12.04], [2.404, 10.616, 14.999], [9.395, 1.6, 16.639], [3.71, 3.726, 15.856], [0.152, 2.08, 16.163], [0.205, 9.756, 18.226], [7.109, 11.186, 15.132], [5.283, 2.633, 14.231], [4.98, 8.085, 13.524]]}, "run_times": ["melt and quench of 2 cells with the learned potential PET-MAD, 64 runs (161 atoms): 2,542 to 6,473 s each on 4 vCPUs (AMD EPYC, Intel Xeon).", "r²SCAN relaxation, 127 runs (161 atoms): 115 to 875 s each on 16 vCPUs (AMD EPYC, Intel Xeon).", "HSE06 single point, 4 runs (161 atoms): 391 to 465 s each on 16 vCPUs (AMD EPYC)."]}